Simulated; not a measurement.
{"formula": "AuGaSe2", "space_group": "I-42m", "property": "Bader charges", "method": {"name": "r²SCAN+rVV10, with Bader's analysis of the density", "program": "our DFT code", "known_error": "In our tests on over 100 crystals, our DFT code's and VASP's mean charges of an element differed by 0.01 e in the median, and by about 0.3 e at most, in perchlorates, where our DFT code's match a calculation with all the electrons."}, "notes": ["A Bader charge is not an oxidation state: in a salt it's usually smaller, and in an alloy it also counts how the atoms share the space.", "Our own script averages the atoms' charges, and gives any maximum of the density on a bond between two like atoms of a non-metal or metalloid to those atoms.", "The values leave out spin–orbit coupling.", "The remaining notes are on the crystal's structure and ground state.", "The gap in r²SCAN+rVV10 is typically 20 to 30% too narrow, by our tests."], "structure": {"cell": {"a": 5.609, "c": 13.138}, "sites": [["Au", "4e", 0, 0, 0.1064], ["Ga", "4d", 0, 0.5, 0.25], ["Se", "8i", 0.2023, 0.2023, 0.3616]], "relaxed_in": "r²SCAN+rVV10", "starting_structure": "a calculated one from the Open Quantum Materials Database"}, "values": {"mean_charges_e": {"Au": -0.06, "Ga": 1.04, "Se": -0.49}, "mean_basin_volumes_Å3": {"Au": 27.7, "Ga": 14.3, "Se": 30.6}}, "ground_state": {"method": "r²SCAN+rVV10", "program": "our DFT code", "energy_above_hull_meV_per_atom": 84, "magnetic_order": "none"}, "run_times": {"this_property": ["Our DFT code, r²SCAN+rVV10 single point with Bader charges (8 atoms, 200 k-points): 22 s on 4 vCPUs (AMD EPYC)."]}}